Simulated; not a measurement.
{"formula": "Mn2Si", "space_group": "P6_3/mmc", "property": "plasma frequency and Fermi velocity", "method": {"name": "r²SCAN", "program": "The DFT code and BoltzTraP2 26.3.1", "known_error": "In our tests on 28 metals, its plasma frequencies missed the measured ones by 13% in the median and were mostly too high, most of all in the magnets Fe and FeSn, at 1.7 and 2.6 times the measured."}, "notes": ["BoltzTraP2 interpolated the bands from 520 irreducible k-points. The sums over the Fermi surface are at 300 K, without spin–orbit coupling. The plasma frequency is Drude's, unscreened. All electrons are taken to have one mean free path λ, which isn't calculated. Correlations that make electrons heavier are left out.", "These are the figures of the magnetic order that is given, and can change much with that order.", "The remaining notes are on the crystal's structure and ground state.", "r²SCAN can give a metal moments that are too large, or that the real one lacks, and can choose the wrong order.", "r²SCAN's large moments on Mn made several metals' volumes over 5% too large in our tests."], "caution": "The crystal's structure or ground state is in some doubt; see the notes after the results.", "structure": {"cell": {"a": 4.122, "c": 5.15}, "sites": [["Mn", "2a", 0, 0, 0], ["Mn", "2c", "1/3", "2/3", 0.25], ["Si", "2d", "1/3", "2/3", 0.75]], "relaxed_in": "r²SCAN", "starting_structure": "a calculated one from the Alexandria database"}, "values": {"plasma_frequency_eV": 4.29, "rms_fermi_velocity_1e5_m_per_s": 5.12, "resistivity_times_mean_free_path_1e-16_ohm_m2": 15.1, "lowest_plasma_frequency_eV": 3.91, "highest_plasma_frequency_eV": 4.47, "resistivity_times_mean_free_path_along_best_axis_1e-16_ohm_m2": 14.7, "resistivity_times_mean_free_path_along_worst_axis_1e-16_ohm_m2": 16.1, "spin_polarisation_of_current_percent": 85}, "ground_state": {"method": "r²SCAN", "program": "dft", "energy_above_hull_meV_per_atom": 90, "magnetic_order": "ferromagnetic"}, "notes_on_the_results": {"notes": ["The plasma frequency is 4.47 eV in the ab plane and 3.91 along c, with a root mean square of 4.29.", "The resistivity times λ is 14.7 × 10⁻¹⁶ Ω m² in the ab plane and 16.1 along c, with a harmonic mean of 15.1.", "The mean plasma frequency is 4.13 eV for the majority spin and 1.18 eV for the minority spin, which add in squares. In these sums the two spins have 0.23 and 0.11 states per eV and atom, with root-mean-square velocities of 6.02 and 2.45 × 10⁵ m/s. With one relaxation time, the current's spin polarisation is 85%, in favour of the majority spin.", "The remaining notes are on the crystal's structure and ground state.", "Another structure of this formula, one built by analogy with a form of Ni₂Si, in space group Pnma, lies 12 meV per atom below the crystal."]}, "run_times": {"this_property": ["r²SCAN single point with band energies (6 atoms, 1,440 k-points, bands at 80 k-points, spin-polarised): 26 s on 4 vCPUs (Intel Xeon).", "r²SCAN single point with band energies, 4 runs (6 atoms, 1,440 k-points, spin-polarised): from 10 s (bands at 520 k-points) to 17 s (bands at 320 k-points) on 16 vCPUs (Intel Xeon), summing to 52 s.", "BoltzTraP2, band interpolation and Boltzmann transport, 3 runs (6 atoms, 8 bands): from 13 s (210 irreducible k-points) to 15 s (520 irreducible k-points) on 4 vCPUs (AMD EPYC), summing to 42 s.", "Together these used 18 vCPU-minutes."]}}